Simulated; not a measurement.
{"material": "amorphous Lu₀.₈Si₀.₂O₁.₆ on GaAs", "family": "amorphous insulators on silicon, germanium and other cubic channels", "design": {"channel": "GaAs", "host": "Lu", "guest": "Si", "share": 0.2, "nitrogen": 0}, "what": "one cell of amorphous Lu₀.₈Si₀.₂O₁.₆", "formula": "Lu32O64Si8", "method": "Quenched from the melt with the learned potential PET-MAD, which also gave the vibrations, and relaxed with its cell in r²SCAN (our DFT code). The gap with vibrations is from one snapshot, so its difference from the gap at rest is noisy. A gap is at Γ. It passes over one filled level for every 20 anions, and up to as many empty ones that are spread over fewer than ten atoms. The optical permittivity is from r²SCAN in VASP.", "check_against_measurements": {"summary": "This method failed its check, against internal photoemission from one group on 12 channels and photoemission from seven groups on silicon. Between channels, a change in the insulator's conduction edge over the channel's valence edge was 0.68 eV off (root mean square), where 0.5 was allowed and predicting no change gives 0.70. A change of insulator was 0.69 eV off for electrons, against 0.64, and 0.87 for holes, against 0.92. Without silica, both were about twice as far off as predicting no change. Against internal photoemission, the conduction edges of insulators other than silica lay 0.5 eV too low on silicon, on average, and 0.5 eV too high on germanium. Barriers for holes were 0.7 eV too high on average, and Al₂O₃'s and HfO₂'s on silicon 0.9 to 2.3 eV too high. Nine of the alloy channels weren't compared, SiGe among them. The channel's gap, which the barrier for electrons subtracts, is unchecked, as are the density, the permittivity and the bonds.", "properties": {}}, "caveats": ["By our own rule, a cell is partly crystallised if its cations' strongest Bragg peak is over half a perfect crystal's. Glassy ones have 0.15 to 0.4 of it, and some lie between.", "The hybrid's gaps of these glasses can miss those of real films by about 2 eV either way. Silica's is 9.9 eV against a measured 8.9 (Afanas'ev and Stesmans, 2000)."], "quench_ps": 13.8, "partly_crystallised": false, "density_g_cm3": 7.935, "optical_permittivity_zz": 3.324, "gap_ev": {"r2scan": 3.961, "hse06": 5.133, "dielectric_dependent_pbe0": 6.349, "dielectric_dependent_pbe0_with_vibrations": 5.997}, "cations": {"Lu": {"anions_around": 6.594, "median_bond_angstrom": 2.252}, "Si": {"anions_around": 4.125, "median_bond_angstrom": 1.638}}, "largest_force_left_ev_angstrom": 0.027, "structure_from_learned_potential": {"lattice_angstrom": [[11.285, 0.0, 0.0], [0.0, 11.285, 0.0], [0.0, 0.0, 11.285]], "sites_fractional": [["O", 0.3309, 0.0537, 0.143], ["O", 0.7112, 0.9665, 0.6184], ["Lu", 0.8112, 0.426, 0.0624], ["O", 0.9176, 0.5171, 0.9205], ["Lu", 0.5452, 0.7215, 0.0017], ["Si", 0.2391, 0.1343, 0.2215], ["O", 0.3738, 0.7722, 0.971], ["O", 0.6982, 0.3894, 0.899], ["Si", 0.4331, 0.8293, 0.7035], ["O", 0.6409, 0.406, 0.1444], ["O", 0.0135, 0.7834, 0.9482], ["Si", 0.7003, 0.919, 0.7516], ["Lu", 0.7225, 0.4873, 0.4983], ["O", 0.9004, 0.4675, 0.4348], ["O", 0.0194, 0.1292, 0.6158], ["Lu", 0.6901, 0.2485, 0.2681], ["Lu", 0.1982, 0.7257, 0.9088], ["O", 0.8514, 0.336, 0.2233], ["Lu", 0.7352, 0.7552, 0.2104], ["O", 0.7718, 0.7953, 0.7733], ["Lu", 0.6895, 0.9968, 0.0543], ["Si", 0.5685, 0.4631, 0.8862], ["Lu", 0.4977, 0.0269, 0.2628], ["Lu", 0.0876, 0.0745, 0.4476], ["O", 0.7238, 0.0133, 0.8553], ["Lu", 0.3831, 0.9796, 0.9277], ["O", 0.0441, 0.2686, 0.4085], ["O", 0.0112, 0.4121, 0.6565], ["Si", 0.9568, 0.8689, 0.2863], ["O", 0.4884, 0.3313, 0.9023], ["O", 0.3277, 0.9075, 0.7582], ["Si", 0.5368, 0.5023, 0.1478], ["O", 0.4226, 0.4525, 0.2151], ["Lu", 0.1367, 0.141, 0.7675], ["O", 0.7932, 0.1635, 0.0211], ["O", 0.7485, 0.3404, 0.6198], ["Lu", 0.6344, 0.6646, 0.7076], ["Lu", 0.7341, 0.9868, 0.4318], ["O", 0.5758, 0.638, 0.186], ["O", 0.4635, 0.8623, 0.5679], ["O", 0.259, 0.4131, 0.3754], ["Lu", 0.0383, 0.9395, 0.0488], ["Lu", 0.8394, 0.4336, 0.7642], ["O", 0.2739, 0.1458, 0.639], ["Lu", 0.9066, 0.2608, 0.5438], ["O", 0.881, 0.9042, 0.1663], ["O", 0.6109, 0.3583, 0.4001], ["Lu", 0.0263, 0.2783, 0.2151], ["O", 0.9337, 0.9667, 0.39], ["O", 0.9778, 0.2977, 0.0183], ["O", 0.8291, 0.603, 0.1312], ["O", 0.8918, 0.7456, 0.3279], ["Lu", 0.8452, 0.702, 0.93], ["Lu", 0.4138, 0.3138, 0.3654], ["O", 0.5088, 0.8949, 0.1095], ["O", 0.866, 0.2413, 0.8157], ["O", 0.3726, 0.8993, 0.3422], ["O", 0.7161, 0.8072, 0.0285], ["O", 0.4445, 0.337, 0.5603], ["Lu", 0.407, 0.2344, 0.0463], ["O", 0.0639, 0.4583, 0.1743], ["O", 0.7828, 0.5722, 0.657], ["O", 0.1882, 0.93, 0.4994], ["Lu", 0.0907, 0.4597, 0.9783], ["Lu", 0.3572, 0.0167, 0.5178], ["O", 0.5274, 0.092, 0.4428], ["O", 0.1555, 0.3328, 0.8232], ["O", 0.5583, 0.8636, 0.7825], ["O", 0.0088, 0.0852, 0.9248], ["O", 0.4267, 0.6887, 0.7261], ["Lu", 0.3202, 0.8461, 0.1512], ["O", 0.6576, 0.6057, 0.8884], ["Lu", 0.4803, 0.7428, 0.4027], ["Lu", 0.9456, 0.5656, 0.283], ["O", 0.6851, 0.0554, 0.2375], ["Lu", 0.6086, 0.2266, 0.5515], ["O", 0.5303, 0.4859, 0.7484], ["Lu", 0.1096, 0.4439, 0.4731], ["O", 0.2116, 0.9097, 0.0005], ["O", 0.4979, 0.5249, 0.0062], ["O", 0.1005, 0.0924, 0.2213], ["Lu", 0.2067, 0.7685, 0.402], ["O", 0.7722, 0.174, 0.4435], ["O", 0.574, 0.6112, 0.5209], ["Lu", 0.6535, 0.1978, 0.8634], ["O", 0.0943, 0.8488, 0.2435], ["O", 0.2389, 0.2643, 0.1572], ["O", 0.3252, 0.6962, 0.2595], ["O", 0.6377, 0.8412, 0.35], ["Si", 0.1337, 0.4425, 0.7302], ["O", 0.1103, 0.6038, 0.3664], ["O", 0.5379, 0.1015, 0.9872], ["Lu", 0.4065, 0.5348, 0.5992], ["O", 0.1347, 0.5616, 0.8094], ["O", 0.3286, 0.666, 0.4953], ["Lu", 0.2438, 0.5321, 0.2256], ["O", 0.5421, 0.1677, 0.7178], ["O", 0.284, 0.1393, 0.3603], ["O", 0.2344, 0.4455, 0.6298], ["Si", 0.912, 0.1917, 0.942], ["O", 0.4959, 0.2148, 0.218], ["O", 0.203, 0.5967, 0.0417], ["Lu", 0.3868, 0.2661, 0.7336], ["O", 0.3076, 0.1492, 0.8893]]}, "structure_after_r2scan": {"lattice_angstrom": [[11.255, -0.224, -0.194], [-0.224, 11.403, 0.059], [-0.194, 0.059, 11.173]], "sites_fractional": [["O", 0.3233, 0.051, 0.1487], ["O", 0.7145, 0.9723, 0.6226], ["Lu", 0.8061, 0.4266, 0.06], ["O", 0.9185, 0.5209, 0.9233], ["Lu", 0.5384, 0.7215, 0.9832], ["Si", 0.2341, 0.1314, 0.2227], ["O", 0.3658, 0.7768, 0.9593], ["O", 0.695, 0.3896, 0.8918], ["Si", 0.4441, 0.8215, 0.701], ["O", 0.634, 0.407, 0.1357], ["O", 0.0054, 0.7891, 0.951], ["Si", 0.7038, 0.9209, 0.756], ["Lu", 0.7235, 0.4849, 0.4933], ["O", 0.9033, 0.4647, 0.4378], ["O", 0.0084, 0.1382, 0.6255], ["Lu", 0.6889, 0.2486, 0.2649], ["Lu", 0.1829, 0.7294, 0.91], ["O", 0.8517, 0.3429, 0.2252], ["Lu", 0.7357, 0.7489, 0.2101], ["O", 0.7731, 0.7982, 0.7729], ["Lu", 0.6851, 0.9931, 0.0588], ["Si", 0.566, 0.4607, 0.8751], ["Lu", 0.4948, 0.0277, 0.2644], ["Lu", 0.1054, 0.0841, 0.4777], ["O", 0.7257, 0.0156, 0.861], ["Lu", 0.382, 0.9789, 0.9135], ["O", 0.0567, 0.2742, 0.4133], ["O", 0.0168, 0.4172, 0.658], ["Si", 0.9586, 0.8708, 0.2926], ["O", 0.4842, 0.3274, 0.8946], ["O", 0.3424, 0.9104, 0.7347], ["Si", 0.5311, 0.501, 0.1339], ["O", 0.4161, 0.4486, 0.1999], ["Lu", 0.1254, 0.1473, 0.7816], ["O", 0.7874, 0.1671, 0.0284], ["O", 0.7514, 0.3394, 0.6158], ["Lu", 0.6395, 0.6627, 0.6973], ["Lu", 0.7427, 0.9868, 0.4324], ["O", 0.5733, 0.6348, 0.1723], ["O", 0.4847, 0.8561, 0.5678], ["O", 0.2884, 0.4411, 0.4013], ["Lu", 0.0392, 0.9442, 0.0554], ["Lu", 0.8433, 0.4332, 0.7626], ["O", 0.2528, 0.1399, 0.6324], ["Lu", 0.9069, 0.2677, 0.5367], ["O", 0.8783, 0.9059, 0.1712], ["O", 0.6091, 0.3541, 0.396], ["Lu", 0.0229, 0.2753, 0.2186], ["O", 0.9409, 0.9664, 0.398], ["O", 0.9745, 0.3017, 0.0229], ["O", 0.829, 0.6023, 0.1299], ["O", 0.898, 0.742, 0.33], ["Lu", 0.8397, 0.7006, 0.9345], ["Lu", 0.4104, 0.3117, 0.3569], ["O", 0.5056, 0.8957, 0.1073], ["O", 0.858, 0.2439, 0.8202], ["O", 0.3708, 0.9002, 0.349], ["O", 0.7116, 0.8054, 0.0276], ["O", 0.4438, 0.3216, 0.5514], ["Lu", 0.4037, 0.2305, 0.0429], ["O", 0.0718, 0.454, 0.1845], ["O", 0.7848, 0.5702, 0.6548], ["O", 0.1908, 0.9267, 0.5062], ["Lu", 0.0884, 0.4638, 0.9867], ["Lu", 0.3658, 0.0067, 0.5324], ["O", 0.528, 0.0833, 0.445], ["O", 0.1476, 0.3344, 0.8389], ["O", 0.5628, 0.8624, 0.7923], ["O", 0.0004, 0.0908, 0.9327], ["O", 0.4378, 0.6827, 0.7257], ["Lu", 0.3213, 0.8451, 0.1442], ["O", 0.6559, 0.6024, 0.8814], ["Lu", 0.4838, 0.7466, 0.4021], ["Lu", 0.9491, 0.5624, 0.2843], ["O", 0.6831, 0.0569, 0.2405], ["Lu", 0.6076, 0.2208, 0.5496], ["O", 0.5281, 0.4786, 0.7341], ["Lu", 0.1213, 0.4462, 0.4785], ["O", 0.208, 0.914, 0.9911], ["O", 0.4905, 0.5225, 0.9897], ["O", 0.093, 0.0935, 0.2086], ["Lu", 0.2103, 0.7753, 0.403], ["O", 0.7714, 0.1755, 0.439], ["O", 0.5751, 0.6055, 0.5089], ["Lu", 0.648, 0.1957, 0.8629], ["O", 0.094, 0.8532, 0.2455], ["O", 0.2448, 0.2641, 0.1645], ["O", 0.3352, 0.7009, 0.2607], ["O", 0.6472, 0.8368, 0.3497], ["Si", 0.1389, 0.4407, 0.7402], ["O", 0.1163, 0.6037, 0.3689], ["O", 0.5326, 0.1005, 0.9853], ["Lu", 0.4062, 0.5261, 0.5795], ["O", 0.1416, 0.5612, 0.8139], ["O", 0.3299, 0.6745, 0.5018], ["Lu", 0.2499, 0.5391, 0.2327], ["O", 0.5325, 0.1589, 0.7139], ["O", 0.2789, 0.1395, 0.3646], ["O", 0.2448, 0.4326, 0.6473], ["Si", 0.9051, 0.1941, 0.9482], ["O", 0.4959, 0.2126, 0.2155], ["O", 0.1913, 0.613, 0.0537], ["Lu", 0.3823, 0.2632, 0.7226], ["O", 0.3014, 0.145, 0.883]]}, "run_times": ["r²SCAN and HSE06 on the channel's crystal in our DFT code (8 atoms): 46 s on 16 vCPUs (Intel Xeon).", "melt, quench and vibrations of the glass with PET-MAD, 6 runs (104 atoms): 1,004 to 2,505 s each on 4 vCPUs (AMD EPYC, Intel Xeon).", "r²SCAN relaxation of the glass in our DFT code, 6 runs (104 atoms): 158 to 762 s each on 16 vCPUs (AMD EPYC, Intel Xeon).", "levels of the glass in our DFT code, once with HSE06 and twice with dielectric-dependent PBE0, 6 runs (104 atoms): 435 to 1,070 s each on 16 vCPUs (AMD EPYC, Intel Xeon).", "melt and quench of the insulator on the channel with PET-MAD, 10 runs (230 atoms): 577 to 2,145 s each on 16 vCPUs (AMD EPYC, Intel Xeon).", "r²SCAN relaxation of the stack in our DFT code, 10 runs (230 atoms): 329 to 894 s each on 16 vCPUs (AMD EPYC, Intel Xeon)."]}